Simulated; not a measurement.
{"formula": "MgHf2Al3", "space_group": "P6_3/mmc", "property": "orbital make-up of the electronic states", "method": {"name": "r²SCAN, with Löwdin's projections of the states", "program": "our DFT code", "known_error": "In our tests on 61 crystals, our DFT code and VASP agreed within 0.05 eV on a centre and 1 point on a share nine times in ten, but another choice of orbitals often changes a share by 10 to 60% of itself, and typically moves a centre by 0.1 eV, or by 0.3 for an early metal's d and 0.7 for a metal's p."}, "notes": ["Our DFT code projects the states on free atoms' orbitals, made orthogonal by Löwdin's method, and our own script averages over energy, so counts and shares are approximate.", "A shell's centre is the mean energy of the middle 80% of its filled states, over all its element's atoms, and its marks are the means around their 10% and 90% points. Its count includes its share of the bonds, so a formally empty shell has one too.", "Energies are from the Fermi level, and states are counted down to −17 eV. A shell may have gaps between its marks, so its centre is a mean and needn't be a level. Weight in a distant band can pull a mark far out, and the centre too.", "Densities of states are of both spins, and are converged to about 5%, except beside narrow peaks and in dips. Those at the Fermi level are averaged over about 0.1 eV, so beside a steep edge they take in its tail.", "The rest of the states lies in shells that aren't named, such as most elements' outer s, or in no orbital, as between the atoms. Most metals' empty p shells aren't projected on, so their neighbours' counts and shares take in part of that weight.", "These states are calculated without spin–orbit coupling, which would split Hf 5d."], "caution": "The crystal's structure or ground state is in some doubt; see the notes after the results.", "values": {"filled_shells": {"Hf 5d": {"electrons_per_atom": 3.2, "centre_eV": -1.59, "lower_mark_eV": -4.7, "upper_mark_eV": -0.2}, "Al 3p": {"electrons_per_atom": 2.5, "centre_eV": -3.28, "lower_mark_eV": -7.0, "upper_mark_eV": -0.9}}, "states_at_the_fermi_level_per_eV_per_atom": 0.5, "mean_states_per_eV_per_atom_in_ranges_from_the_fermi_level": {"−1.5 to 0 eV": 0.65, "−0.3 to 0 eV": 0.61, "0 to 0.3 eV": 0.38, "0 to 1.5 eV": 0.4}, "shares_at_the_fermi_level_percent": {"Hf 5d": 76, "Al 3p": 13, "the rest": 11}, "states_at_the_fermi_level_per_eV_per_atom_of_its_element": {"Hf 5d": 1.14, "Al 3p": 0.13}}, "structure": {"cell": {"a": 5.358, "c": 8.667}, "sites": [["Mg", "2a", 0, 0, 0], ["Hf", "4f", "1/3", "2/3", 0.0652], ["Al", "6h", 0.8271, 0.6542, 0.25]], "relaxed_in": "r²SCAN", "starting_structure": "a calculated one from the Alexandria database"}, "ground_state": {"method": "r²SCAN", "program": "our DFT code", "energy_above_hull_meV_per_atom": 67, "magnetic_order": "ferromagnetic", "kind_of_order_is_decided_in_this_method": false}, "notes_on_the_results": {"notes": ["Within 1.5 eV of the Fermi level the density of states, per eV and atom and averaged over about 0.1 eV, is highest (0.74) at −0.50 eV. Within 1.5 eV of the Fermi level it is lowest (0.17) at +0.55 eV.", "The remaining notes are on the crystal's structure and ground state.", "The magnetic order is undecided, since the lowest states are too close to rank with confidence. DFT often gives a metal weak moments that the real one lacks, so this one's may not be real."]}, "run_times": {"this_property": ["Our DFT code, r²SCAN single point with density of states, 3 runs (12 atoms, 1,568-point k-mesh for the density of states, spin-polarised): from 39 s (256 k-points) to 67 s (864 k-points) on 16 vCPUs (AMD EPYC), summing to 2.8 min."]}}